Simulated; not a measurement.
{"formula": "ZnPtF6", "space_group": "R-3", "property": "pair of antisites", "of": {"defect": "Pt and Zn on each other's sites", "charge": 0}, "method": {"name": "r²SCAN supercell, relaxed in a fixed cell", "program": "dft", "known_error": "It wasn't checked against measurement; in our tests larger cells changed it by up to 0.52 eV, and may change it by more where the two atoms aren't neighbours or leave their sites."}, "notes": ["Two nearby atoms of unlike elements, from among Pt and Zn, were exchanged in a supercell of 104 atoms that repeats every 11.3 Å, and all atoms were relaxed in the fixed cell.", "Only the neutral defect was calculated, though in a crystal with a gap a charged one may cost less.", "The values leave out spin–orbit coupling.", "The remaining notes are on the crystal's structure and ground state.", "In our tests on compounds of Rh, Ir, Pd, Pt or Au with oxygen or a halogen, the gap in r²SCAN was typically 30 to 50% narrower than HSE06's, which may itself be too wide.", "With spin–orbit coupling a gap in r²SCAN is usually too narrow, so it needn't be nearer the real one than the gap without."], "structure": {"cell": {"a": 4.97, "c": 13.79}, "sites": [["Zn", "3a", 0, 0, 0], ["Pt", "3b", 0, 0, 0.5], ["F", "18f", 0.0084, 0.3555, 0.2489]], "relaxed_in": "r²SCAN", "starting_structure": "a measured one from the Crystallography Open Database"}, "values": {"energy_to_exchange_two_nearby_atoms_eV": 3.01}, "ground_state": {"method": "r²SCAN", "program": "dft", "energy_above_hull_meV_per_atom": 0, "magnetic_order": "none"}, "notes_on_the_results": {"notes": ["The pair is Pt–Zn (3.68 Å), whose exchange takes 3.01 eV.", "The mean distance to the atoms that were nearest to each site goes from 1.95 to 2.03 Å with Zn on Pt's site (6 F, which end at 1.96 to 2.28 Å) and from 2.02 to 1.97 Å with Pt on Zn's site (6 F).", "The crystal's gap in r²SCAN is 2.71 eV, and the swap leaves 2.0 electrons in it, about 0.5 eV above the valence band, and 2.0 empty states in it, about 0.8 eV above the valence band, and 2.0 empty states in it, about 1.4 eV above the valence band, and 6.0 empty states in it, about 2.3 eV above the valence band.", "A learned potential (PET-OMat) gave DFT its first guess, and found no other low minimum by pushing the atoms around this pair, leaving aside any in which it goes back."]}, "run_times": {"this_property": ["The learned potential PET-OMat, relaxations of a supercell with an antisite pair (104 atoms, 1 defect position): 63 s on 16 vCPUs (Intel Xeon).", "r²SCAN relaxation in a fixed cell, 2 runs (104 atoms, 2×2×2 k-mesh): 55 s (5 steps) and 85 s (6 steps) on 16 vCPUs (AMD EPYC).", "r²SCAN single point, 3 runs (104 atoms): from 55 s (2×2×2 k-mesh, spin-polarised) to 96 s (3×3×3 k-mesh) on 16 vCPUs (AMD EPYC), summing to 3.5 min.", "r²SCAN single point, 2 runs (8 atoms): 10 s (104 k-points) and 22 s (351 k-points) on 4 vCPUs (AMD EPYC).", "Together these used 1.9 vCPU-hours.", "Its runs, timed or not, include those on the perfect crystal."]}}